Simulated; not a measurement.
{"formula": "MgRu2Sn", "space_group": "Fm-3m", "property": "magnetic ordering temperature, exchange couplings and magnons", "method": {"name": "r²SCAN linear response, with a classical Monte Carlo", "program": "The DFT code and UppASD 6.0.2"}, "notes": ["The spins are turned slightly, with all the electrons free to relax, and the energy is mapped on E = −Σ J e·e over pairs of unit vectors, so a positive J favours parallel spins.", "The Curie–Weiss temperature is much rougher than an ordering temperature, and can have the wrong sign where couplings compete.", "A coupling's neighbours are the number of such pairs that an atom of its first site has, on average.", "The values leave out spin–orbit coupling."], "caution": "Some of these results are doubtful; see the notes after them.", "values": {"curie_temperature_K": 53, "mean_field_temperature_K": 69, "curie_weiss_temperature_K": 69, "model_keeps_the_order": true, "magnon_bandwidth_meV": 219, "mean_spins_with_what_they_induce_μB": {"Ru": 0.26}, "chief_couplings": [{"pair": "Ru–Ru", "distance_Å": 3.14, "neighbours": 6, "J_meV": 1.88}, {"pair": "Ru–Ru", "distance_Å": 4.45, "neighbours": 12, "J_meV": 0.3}, {"pair": "Ru–Ru", "distance_Å": 5.45, "neighbours": 4, "J_meV": 0.14}, {"pair": "Ru–Ru", "distance_Å": 5.45, "neighbours": 4, "J_meV": 0.07}, {"pair": "Ru–Ru", "distance_Å": 6.29, "neighbours": 6, "J_meV": 0.21}, {"pair": "Ru–Ru", "distance_Å": 7.03, "neighbours": 24, "J_meV": 0.17}, {"pair": "Ru–Ru", "distance_Å": 7.7, "neighbours": 24, "J_meV": -0.06}]}, "structure": {"cell": {"a": 6.289}, "sites": [["Mg", "4a", 0, 0, 0], ["Ru", "8c", 0.25, 0.25, 0.25], ["Sn", "4b", 0.5, 0.5, 0.5]], "relaxed_in": "r²SCAN", "starting_structure": "a calculated one from the Open Quantum Materials Database"}, "ground_state": {"method": "r²SCAN", "program": "dft", "energy_above_hull_meV_per_atom": 41, "magnetic_order": "ferromagnetic", "kind_of_order_is_decided_in_this_method": false}, "notes_on_the_results": {"notes": ["In this calculation it is a metal.", "All of one atom's couplings add up to: Ru +17.9 meV. The model fades them out between 12 and 24 Å, and each sum is of the faded ones, though the chief couplings are given whole.", "In the model this order is stable against every small turn, so no spiral, canting or other order lies lower. But the DFT code, with all the couplings that its k-mesh gives and none faded out, warned that the order is unstable. So it is doubtful that the order holds, though the model keeps it.", "Moments this small change their size as they turn, which the model leaves out, so the temperatures may be wrong by a factor of two or more.", "The magnons are from linear spin-wave theory without anisotropy, and the stiffness D of ħω = Dq² is 75 meV Å². That is an exchange stiffness A of 0.25 pJ/m. But the long waves depend too much on distant couplings for that to be given as a value. The higher magnons would be broadened by the electrons' spin flips. The model holds these small moments at a fixed size, so its magnons may be far off.", "The response is on a k-mesh of 1,331 points, with a smearing of 0.1 eV.", "A metal's distant couplings converge slowly. In our test on 142 metals of up to 16 atoms, by the force theorem, a k-mesh 1.5 times as fine, with the couplings faded out by 36 Å, changed the mean-field temperature by a median 1%. It changed those stiffnesses and magnon speeds that we would give as values by a median 3%, and one in ten by over 14%, and it reversed the order's stability against small turns in 9 of the metals.", "The remaining notes are on the crystal's structure and ground state.", "The magnetic order is undecided, since the lowest states are too close to rank with confidence. DFT often gives a metal weak moments that the real one lacks, so this one's may not be real."]}, "run_times": {"this_property": ["r²SCAN single point (4 atoms, 6×6×6 k-mesh, spin-polarised, light settings): 5 s on 4 vCPUs (AMD EPYC).", "r²SCAN single point with exchange couplings (4 atoms, 11×11×11 k-mesh, spin-polarised): 4.3 min on 4 vCPUs (Intel Xeon).", "UppASD, classical Heisenberg Monte Carlo temperature scan with the model's ground state and spin waves (2 spins and 1,862 couplings per cell, supercells of some thousands of spins): 5.2 min on 4 vCPUs (Intel Xeon).", "Together these used 38 vCPU-minutes."]}}